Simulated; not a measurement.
{"formula": "NaMnVO4", "space_group": "Pnma", "property": "electric field gradients and quadrupole couplings", "method": {"name": "r²SCAN+U (U = 1.7 eV on Mn and 1 eV on V)", "program": "dft", "known_error": "In our tests on 74 crystals, none a known magnet or with a U, 83 quadrupole couplings lay typically 10% from the measured ones, but small ones can be far off, and in four salts with nearly degenerate d orbitals Fe's Mössbauer splittings were mostly 1.6 to 3 times too large."}, "notes": ["The gradients are for atoms at rest. Vzz is the tensor's principal value of largest size. A coupling is the size of eQVzz/h, for the isotope's tabulated quadrupole moment Q (Stone, IAEA, INDC(NDS)-0833, 2021). A site's number counts its element's sites in the structure's order.", "The gradients are those of the magnetic state, whose order, uneven filling of the orbitals or slight distortion can give a site a gradient or an asymmetry that the structure's symmetry forbids. Where it makes a site's atoms differ, the largest is given. An NQR line leaves out the hyperfine field of that order, which would split it.", "The remaining notes are on the crystal's structure and ground state.", "In our tests on oxides of divalent Mn or Ni, the gap in r²SCAN with a U was mostly too narrow, by up to 1.8 eV.", "r²SCAN+U can choose the wrong magnetic order, or give one to a crystal that really has none."], "caution": "Some of these results are doubtful; see the notes after them.", "structure": {"cell": {"a": 9.549, "b": 6.856, "c": 5.29}, "sites": [["Na", "4c", 0.1472, 0.25, 0.4859], ["Mn", "4a", 0, 0, 0], ["V", "4c", 0.3199, 0.25, 0.9801], ["O", "4c", 0.1375, 0.25, 0.9396], ["O", "4c", 0.3774, 0.25, 0.2911], ["O", "8d", 0.1149, 0.5535, 0.3265]], "relaxed_in": "r²SCAN+U (U = 1.7 eV on Mn and 1 eV on V)", "starting_structure": "a measured one from the Crystallography Open Database"}, "values": {"sites": {"Na": {"Vzz_1e21_V_per_m2": 1.23, "asymmetry": 0.95, "Vzz_axis": "at 75° to its shortest bond (to O)", "isotope": "23Na", "quadrupole_coupling_size_MHz": 3.1, "highest_NQR_line_MHz": 1.77}, "Mn": {"Vzz_1e21_V_per_m2": 5.68, "asymmetry": 0.71, "isotope": "55Mn", "quadrupole_coupling_size_MHz": 45.4, "highest_NQR_line_MHz": 12.6}, "V": {"Vzz_1e21_V_per_m2": -2.51, "asymmetry": 0.52, "isotope": "51V", "quadrupole_coupling_size_MHz": 3.15, "highest_NQR_line_MHz": 0.657}, "O1": {"Vzz_1e21_V_per_m2": -2.37, "asymmetry": 0.93, "isotope": "17O", "quadrupole_coupling_size_MHz": 1.47, "highest_NQR_line_MHz": 0.393}, "O2": {"Vzz_1e21_V_per_m2": 1.84, "asymmetry": 0.65, "isotope": "17O", "quadrupole_coupling_size_MHz": 1.14, "highest_NQR_line_MHz": 0.32}, "O3": {"Vzz_1e21_V_per_m2": 2.48, "asymmetry": 0.3, "isotope": "17O", "quadrupole_coupling_size_MHz": 1.53, "highest_NQR_line_MHz": 0.452}}}, "ground_state": {"method": "r²SCAN+U", "program": "dft", "energy_above_hull_meV_per_atom": 0, "magnetic_order": "antiferromagnetic"}, "notes_on_the_results": {"notes": ["Where the asymmetry is near 1, Vzz's sign and axis say little."]}, "run_times": {"this_property": ["r²SCAN+U single point with electric field gradients (56 atoms, 60 k-points, spin-polarised): 2.0 min on 16 vCPUs (AMD EPYC)."]}}